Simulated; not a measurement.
{"formula": "Sc2TiO5", "space_group": "Cmc2_1", "property": "lattice thermal conductivity", "of": {"temperature_K": 600}, "method": {"name": "the phonons' Boltzmann equation with three-phonon, four-phonon and isotope scattering, and wave-like tunnelling between branches, on forces from r²SCAN", "program": "The DFT code, phono3py 4.13 and FourPhonon 1.3, with our own scripts for the force constants", "known_error": "In our test of r²SCAN near 300 K on 7 crystals with such strongly damped phonons, it was typically a factor of 1.4 from the measured value, and mostly too low."}, "notes": ["The crystal is taken as perfectly ordered, and any mixing of its elements on one kind of site, as in a solid solution, would usually lower the conductivity, and greatly if their masses differ widely.", "The conductivity is a mean over directions, for the perfect lattice as it is at 0 K, whether or not that survives to this temperature.", "The force constants were fitted to the forces in 86 randomly displaced supercells, with Born charges found by perturbation theory with r²SCAN.", "The strongest bonds set the cubic forces' share, which says little of a loosely held atom.", "The carriers' medians are weighted by the heat that each mode carries, and that of the free path needn't be the product of the other two. These medians follow whichever modes still carry the heat, so more scattering can raise them.", "Branches are counted from the lowest at each wavevector.", "The phonons' mesh has 550 wavevectors, and a listed mode's share of the heat is that of all its equivalent wavevectors together. The modes nearest Γ also stand for the longer waves that the mesh misses, so their shares, and those of the lowest frequencies, depend on the mesh.", "Tunnelling between branches is in the conductivity, and is left out of the shares of the heat and of the medians.", "The grains' walls are taken to scatter every phonon. The values by axis within one grain have the bulk crystal's tunnelling.", "An element's sites are numbered in the order in which the structure lists them.", "Wavevectors q are in the reciprocal axes of the conventional cell. After ≡ comes the shortest equivalent one.", "The remaining notes are on the crystal's structure and ground state.", "In a wide-gap oxide of Ti, V, Nb, Ta, Mo or W, the gap in r²SCAN is typically 0 to 15% below the measured edge of absorption, by our tests."], "caution": "Some of these results are doubtful; see the notes after them.", "structure": {"cell": {"a": 3.844, "b": 10.14, "c": 10.243}, "sites": [["Sc", "4a", 0, 0.1372, 0], ["Sc", "4a", 0, 0.1943, 0.3129], ["Ti", "4a", 0, 0.1331, 0.6226], ["O", "4a", 0, 0.037, 0.1824], ["O", "4a", 0, 0.054, 0.4551], ["O", "4a", 0, 0.2289, 0.805], ["O", "4a", 0, 0.3008, 0.4958], ["O", "4a", 0, 0.3148, 0.1332]], "relaxed_in": "r²SCAN", "starting_structure": "a calculated one from the Materials Project"}, "values": {"conductivity_W_per_m_K": 4.5, "conductivity_by_axis_W_per_m_K": {"a": 4.9, "b": 4.0, "c": 4.6}, "isotopically_pure_conductivity_W_per_m_K": 4.5, "conductivity_in_100_nm_grains_W_per_m_K": 3.6, "conductivity_by_axis_within_one_100_nm_grain_W_per_m_K": {"a": 4.0, "b": 3.2, "c": 3.6}, "frequency_below_which_heat_is_carried_in_100_nm_grains_cm-1": {"50%": 97, "90%": 344}, "percent_of_heat_by_the_lowest_three_branches_in_100_nm_grains": 63, "lattice_thermal_diffusivity_mm2_per_s": 1.5, "isochoric_heat_capacity_MJ_per_m3_K": 3.05, "heat_carriers": {"median_free_path_nm": 21, "median_speed_km_per_s": 4.2, "median_lifetime_ps": 3.7, "percent_of_heat_capacity_that_carries_half_the_heat": 0.58}, "frequency_below_which_heat_is_carried_cm-1": {"50%": 79, "90%": 293}, "percent_of_heat_by_frequency_cm-1": {"0 to 50": 27, "50 to 100": 36, "100 to 150": 14, "150 to 200": 5, "200 to 250": 4, "250 to 300": 4, "300 to 350": 2, "350 to 400": 2, "400 to 450": 1, "over 450": 4}, "percent_of_heat_by_branch": {"1": 34, "2": 23, "3": 15, "4": 4, "5": 2, "6": 1, "7 to 48": 22}, "modes_that_carry_the_most_heat": [{"branch": 1, "at": "q = (0, 0, 1/5)", "equivalent_wavevectors": 2, "frequency_cm-1": 32, "speed_km_per_s": 4.8, "lifetime_ps": 44, "percent_of_heat": 3.6}, {"branch": 1, "at": "q = (1/11, 0, 0)", "equivalent_wavevectors": 2, "frequency_cm-1": 24, "speed_km_per_s": 3.3, "lifetime_ps": 69, "percent_of_heat": 3.6}, {"branch": 1, "at": "q = (0, 1/5, 1/5)", "equivalent_wavevectors": 4, "frequency_cm-1": 37, "speed_km_per_s": 4.3, "lifetime_ps": 28, "percent_of_heat": 3.3}, {"branch": 1, "at": "q = (0, 1/5, 0)", "equivalent_wavevectors": 2, "frequency_cm-1": 20, "speed_km_per_s": 3.0, "lifetime_ps": 88, "percent_of_heat": 2.9}, {"branch": 2, "at": "q = (1/11, 0, 0)", "equivalent_wavevectors": 2, "frequency_cm-1": 37, "speed_km_per_s": 4.6, "lifetime_ps": 29, "percent_of_heat": 2.8}, {"branch": 2, "at": "q = (0, 1/5, 1/5)", "equivalent_wavevectors": 4, "frequency_cm-1": 47, "speed_km_per_s": 5.0, "lifetime_ps": 16, "percent_of_heat": 2.5}, {"branch": 3, "at": "q = (0, 1/5, 0)", "equivalent_wavevectors": 2, "frequency_cm-1": 59, "speed_km_per_s": 8.9, "lifetime_ps": 7.9, "percent_of_heat": 2.3}, {"branch": 3, "at": "q = (0, 0, 1/5)", "equivalent_wavevectors": 2, "frequency_cm-1": 56, "speed_km_per_s": 8.4, "lifetime_ps": 7.3, "percent_of_heat": 1.9}], "heat_capacity_weighted_anharmonic_linewidth_percent_of_frequency": 5.6, "cubic_forces_at_classical_thermal_displacements_percent_of_harmonic": 19, "four_phonon_percent_of_heat_carrying_phonons_scattering": 15, "tunnelling_percent_of_conductivity": 22}, "ground_state": {"method": "r²SCAN", "program": "dft", "energy_above_hull_meV_per_atom": 0, "magnetic_order": "none"}, "notes_on_the_results": {"notes": ["The conductivity would be 16% higher without four-phonon scattering, and unchanged in the relaxation-time approximation.", "Our own correction for the longest sound waves, which phono3py's mesh samples poorly, gives 12% of the conductivity.", "Tunnelling isn't calculated again for the mean values without four-phonon scattering, with one isotope of each element and in grains, but is held at 0.98 W/(m K).", "By the fitted force constants, the lowest optical mode at Γ is 115 cm⁻¹, moving the atoms mostly along a, with 65% of its kinetic energy on Ti and 28% on O (12% on O1 and 12% on O2); and the lowest mode of the waves that double the cell, at the zone-boundary point q = (1, 0, 0) ≡ (0, 1, 0), is 71 cm⁻¹, moving the atoms mostly along a, with 43% of its kinetic energy on Sc (24% on Sc2 and 19% on Sc1), 31% on O and 27% on Ti.", "At 600 K its phonons are strongly damped. Heat then also shifts their frequencies, which is left out, and can change the value by a third or more.", "A separate calculation of its harmonic spectrum, by frozen waves, found no imaginary mode at its own wavevectors."]}, "run_times": {"this_property": ["Drawing of randomly displaced supercells: 2 s on 4 vCPUs (Intel Xeon).", "r²SCAN single point, 84 runs: from 9 s (64 atoms, 2×2×2 k-mesh) to 22 s (80 atoms, 8 k-points) on 16 vCPUs (AMD EPYC), summing to 20 min.", "r²SCAN single point, 6 runs (48 atoms): from 18 s to 20 s (both of those: 2×2×2 k-mesh) on 4 vCPUs (AMD EPYC), summing to 1.9 min.", "r²SCAN DFPT permittivity and Born charges with their ground state (16 atoms, 48 k-points, further k-points of its own for the field's response): 20 s on 4 vCPUs (AMD EPYC).", "phono3py and FourPhonon, phonon Boltzmann transport with three-phonon scattering and randomly sampled four-phonon processes, after a fit of force constants to given forces (16 atoms, 550 three-phonon q-points): 5.5 min on 16 vCPUs (AMD EPYC).", "Together these used 6.8 vCPU-hours."]}}